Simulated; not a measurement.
{"formula": "SrCa2SbN", "space_group": "P4/mmm", "property": "phonon spectrum", "method": {"name": "harmonic phonons by finite displacements in r²SCAN", "program": "The DFT code for the forces and phonopy 4.13 for the interpolation, with our own scripts for the force constants and sums", "known_error": "In our tests of r²SCAN on insulators without moments, the highest optical frequency at Γ, without any longitudinal shift, was typically 1.3% from the measured one (91 crystals) and the entropy at 298 K 1.2% (62), with nine in ten within about 6 and 4%, but one soft polar mode was 30% too low."}, "notes": ["The force constants are from frozen waves at 7 distinct wavevectors, on a superlattice that is at least 13 Å across.", "The LO–TO splitting is from Born charges and ε∞ found by perturbation theory with r²SCAN.", "The optical frequencies at Γ are without the shift of the longitudinal modes.", "The sums over the modes are given whether or not the crystal survives to each temperature, and leave out anharmonicity and thermal expansion.", "An instability between the calculated wavevectors could be missed, as could a weak one to a uniform strain.", "The Debye temperature is that of a Debye spectrum with the same mean frequency, and can lie far from the usual one, which rests on the sound waves.", "The dispersion's lines are in the reciprocal axes of the conventional cell, and run from Γ up to the wave that doubles the primitive cell. A point with * is interpolated, which is least sure for the lowest branches, and can make a real mode imaginary. At ζ = 0 the longitudinal modes have their shift for that direction.", "The values leave out spin–orbit coupling."], "caution": "The crystal's structure or ground state is in some doubt; see the notes after the results.", "values": {"has_imaginary_modes": false, "highest_frequency_cm-1": 471, "optical_frequencies_at_gamma_cm-1": [78, 104, 104, 119, 119, 125, 199, 231, 231, 277, 277, 324], "highest_longitudinal_frequency_at_gamma_cm-1": 418, "frequencies_at_zone_boundary_cm-1": {"M": [45, 69, 88, 88, 128, 128, 141, 141, 144, 170, 243, 308, 331, 387, 387], "A": [49, 49, 51, 79, 111, 111, 139, 170, 171, 171, 200, 305, 406, 406, 429], "R": [61, 77, 93, 105, 113, 134, 141, 143, 147, 197, 203, 271, 289, 390, 418], "X": [69, 80, 92, 92, 110, 118, 140, 148, 163, 184, 211, 248, 287, 336, 443], "Z": [72, 72, 91, 92, 92, 126, 126, 129, 178, 178, 227, 227, 296, 296, 471]}, "dispersion_cm-1": {"(ζ, 0, 0)": {"ζ = 0": [0, 0, 0, 78, 104, 112, 119, 125, 133, 199, 231, 231, 277, 324, 388], "ζ = 1/8*": [26, 29, 44, 79, 108, 115, 120, 127, 136, 197, 229, 234, 278, 326, 397], "ζ = 1/4*": [48, 54, 78, 80, 110, 120, 127, 131, 146, 192, 223, 239, 282, 331, 417], "ζ = 3/8*": [63, 75, 80, 100, 104, 121, 137, 141, 158, 186, 216, 245, 286, 334, 436], "ζ = 1/2": [69, 80, 92, 92, 110, 118, 140, 148, 163, 184, 211, 248, 287, 336, 443]}, "(ζ, ζ, 0)": {"ζ = 0": [0, 0, 0, 78, 104, 112, 119, 125, 133, 199, 231, 231, 277, 324, 388], "ζ = 1/8*": [34, 36, 62, 79, 104, 120, 125, 128, 137, 195, 221, 241, 301, 328, 392], "ζ = 1/4*": [61, 64, 88, 95, 99, 117, 122, 133, 184, 184, 198, 265, 333, 346, 396], "ζ = 3/8*": [63, 70, 84, 98, 114, 122, 126, 139, 166, 177, 227, 293, 333, 377, 392], "ζ = 1/2": [45, 69, 88, 88, 128, 128, 141, 141, 144, 170, 243, 308, 331, 387, 387]}, "(0, 0, ζ)": {"ζ = 0": [0, 0, 0, 104, 104, 115, 119, 119, 125, 202, 231, 231, 277, 277, 418], "ζ = 1/8*": [26, 26, 41, 103, 103, 120, 120, 120, 126, 201, 230, 230, 280, 280, 426], "ζ = 1/4*": [49, 49, 72, 100, 100, 123, 123, 127, 136, 199, 229, 229, 286, 286, 445], "ζ = 3/8*": [65, 65, 87, 95, 95, 125, 125, 128, 158, 192, 228, 228, 293, 293, 464], "ζ = 1/2": [72, 72, 91, 92, 92, 126, 126, 129, 178, 178, 227, 227, 296, 296, 471]}}, "density_of_states": {"bin_width_cm-1": 25, "percent_of_modes": [0, 1, 10, 14, 17, 9, 8, 9, 4, 2, 3, 4, 2, 4, 3, 4, 4, 2, 0]}, "mean_frequency_cm-1": 182, "mean_frequency_by_element_cm-1": {"Sr": 127, "Ca": 167, "Sb": 91, "N": 358}, "debye_temperature_of_the_mean_frequency_K": 349, "widest_gap_cm-1": 0, "zero_point_energy_meV_per_atom": 33.9, "vibrational_free_energy_meV_per_atom": {"50 K": 33, "100 K": 29, "200 K": 10, "298 K": -20, "600 K": -153, "1000 K": -390}, "vibrational_entropy_J_per_K_mol_atoms": {"50 K": 3.8, "100 K": 11.8, "200 K": 24.6, "298 K": 33.5, "600 K": 50.1, "1000 K": 62.7}, "isochoric_heat_capacity_J_per_K_mol_atoms": {"50 K": 7.8, "100 K": 15.3, "200 K": 21.1, "298 K": 23.0, "600 K": 24.4, "1000 K": 24.8}, "isochoric_specific_heat_at_298_K_J_per_g_K": 0.379, "mean_on_site_force_constant_N_per_m": {"Sr": 97, "Ca": 77, "Sb": 64, "N": 109}, "rms_displacement_along_one_axis_at_298_K_Å": {"Sr": 0.093, "Ca": 0.109, "Sb": 0.095, "N": 0.083}, "rms_displacement_along_one_axis_at_0_K_Å": {"Sr": 0.042, "Ca": 0.055, "Sb": 0.041, "N": 0.06}, "rms_displacement_by_axis_at_298_K_Å": {"Sr": {"c": 0.075, "perpendicular to c": 0.101}, "Ca": {"c": 0.119, "perpendicular to c": 0.103}, "Sb": {"c": 0.107, "perpendicular to c": 0.089}, "N": {"c": 0.08, "perpendicular to c": 0.085}}}, "structure": {"cell": {"a": 4.885, "c": 5.142}, "sites": [["Sr", "1a", 0, 0, 0], ["Ca", "2e", 0, 0.5, 0.5], ["Sb", "1c", 0.5, 0.5, 0], ["N", "1b", 0, 0, 0.5]], "relaxed_in": "r²SCAN", "starting_structure": "a calculated one from the Alexandria database"}, "ground_state": {"method": "r²SCAN", "program": "dft", "energy_above_hull_meV_per_atom": 21, "magnetic_order": "none"}, "notes_on_the_results": {"notes": ["The zone's boundary is listed only where a wave doubles the cell. The softest mode there has 100% of its kinetic energy on Ca, and moves the atoms mostly perpendicular to c. Ca moves furthest.", "The spectrum has no gap wider than 6 cm⁻¹.", "The remaining notes are on the crystal's structure and ground state.", "Without spin–orbit coupling, a narrow gap in r²SCAN of a compound of Sb, Te, Hg or Tl can be too wide as well as too narrow."]}, "run_times": {"this_property": ["r²SCAN single point, 9 runs (5 atoms, 432 k-points): 8 to 36 s each on 4 vCPUs, summing to 4.1 min.", "r²SCAN single point, 17 runs: from 13 s (10 atoms, 216 k-points) to 37 s (20 atoms, 108 k-points) on 16 vCPUs, summing to 6.5 min.", "r²SCAN DFPT permittivity and Born charges with their ground state (5 atoms, 320 k-points, further k-points of its own for the field's response): 38 s on 16 vCPUs (AMD EPYC).", "phonopy, phonon spectrum and thermal properties from given force constants (5 atoms): 2 s on 4 vCPUs (Intel Xeon).", "phonopy, phonon density of states from given force constants (5 atoms): 2 s on 4 vCPUs (Intel Xeon).", "phonopy, phonon dispersion from given force constants (5 atoms): 2 s on 4 vCPUs (Intel Xeon).", "Together these used 2.2 vCPU-hours."]}}